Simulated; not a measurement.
{"formula": "HfVCl6", "space_group": "P-31c", "property": "orbital make-up of the electronic states", "method": {"name": "r²SCAN+U+rVV10 (U = 1 eV on V), with Löwdin's projections of the states", "program": "our DFT code", "known_error": "In our tests on eleven compounds of Cr to Ni, VASP's U, which acts on other orbitals than our DFT code's, gave the d states 1 to 9 points more of the valence edge, in one made the lowest empty state another band's, and moved the d states' centre up by up to 0.4 eV and the anion's p down by up to 0.6 in the five where those were compared, while another choice of orbitals often changes a share by 10 to 60% of itself."}, "notes": ["Our DFT code projects the states on free atoms' orbitals, made orthogonal by Löwdin's method, and our own script averages over energy, so counts and shares are approximate.", "A shell's centre is the mean energy of the middle 80% of its filled states, over all its element's atoms, and its marks are the means around their 10% and 90% points. Its count includes its share of the bonds, so a formally empty shell has one too.", "Energies are from the valence-band top, and states are counted down to −17 eV. A shell may have gaps between its marks, so its centre is a mean and needn't be a level. Weight in a distant band can pull a mark far out, and the centre too.", "The U lowers the filled states of the shell that it acts on and raises the empty ones, so these figures depend on its size.", "The shares of the highest filled and the lowest empty state are means over any states that are degenerate with them. Those within 0.3 eV can differ, since a flatter band nearby can outweigh that state.", "The rest of the states lies in shells that aren't named, such as most elements' outer s, or in no orbital, as between the atoms. Most metals' empty p shells aren't projected on, so their neighbours' counts and shares take in part of that weight.", "These states are calculated without spin–orbit coupling, which would split Hf 5d.", "The remaining notes are on the crystal's structure and ground state.", "In our tests on five chlorides and bromides, the gap in r²SCAN with a U was up to 1.5 eV too narrow.", "r²SCAN+U+rVV10 can choose the wrong magnetic order, or give one to a crystal that really has none."], "caution": "The crystal's structure or ground state is in some doubt; see the notes after the results.", "structure": {"cell": {"a": 6.216, "c": 11.705}, "sites": [["Hf", "2c", "1/3", "2/3", 0.25], ["V", "2a", 0, 0, 0.25], ["Cl", "12i", 0.0165, 0.3373, 0.1293]], "relaxed_in": "r²SCAN+U+rVV10 (U = 1 eV on V)", "starting_structure": "a calculated one from the Open Quantum Materials Database"}, "values": {"filled_shells": {"Hf 5d": {"electrons_per_atom": 2.4, "centre_eV": null, "lower_mark_eV": null, "upper_mark_eV": -3.3}, "V 3d": {"electrons_per_atom": 3.6, "centre_eV": -0.88, "lower_mark_eV": -4.3, "upper_mark_eV": 0.0}, "Cl 3p": {"electrons_per_atom": 5.4, "centre_eV": -3.61, "lower_mark_eV": -5.1, "upper_mark_eV": -2.4}}, "shares_within_0.3_eV_of_the_valence_band_top_percent": {"V 3d": 85, "Cl 3p": 13, "Hf 5d": 1, "the rest": 1}, "shares_within_0.3_eV_of_the_conduction_band_bottom_percent": {"Hf 5d": 73, "Cl 3p": 16, "V 3d": 5, "the rest": 6}, "shares_of_the_highest_filled_state_percent": {"V 3d": 84, "Cl 3p": 15, "the rest": 1}, "shares_of_the_lowest_empty_state_percent": {"Hf 5d": 71, "Cl 3p": 14, "V 3d": 7, "the rest": 8}}, "ground_state": {"method": "r²SCAN+U+rVV10", "program": "our DFT code", "energy_above_hull_meV_per_atom": 0, "magnetic_order": "antiferromagnetic", "kind_of_order_is_decided_in_this_method": false}, "notes_on_the_results": {"notes": ["Part of Hf 5d lies far down, among the s bands, which pull its lower mark down to −15.8 eV, and can pull its centre too, which comes out at −5.68 eV, so neither is given as a value.", "The remaining notes are on the crystal's structure and ground state.", "The magnetic order is undecided, since the lowest states are too close to rank with confidence.", "The gap depends on the order: in r²SCAN+U+rVV10 and on the same k-points, another state, with a net moment of 3.0 μB per formula unit, has a gap that is 0.11 eV narrower."]}, "run_times": {"this_property": ["Our DFT code, r²SCAN+U+rVV10 single point with density of states (32 atoms, 36 k-points, 270-point k-mesh for the density of states, spin-polarised): 6.0 min on 16 vCPUs (Intel Xeon)."]}}